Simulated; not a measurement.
{"formula": "Cr2B", "space_group": "I4/mcm", "property": "plasma frequency and Fermi velocity", "method": {"name": "r²SCAN", "program": "The DFT code and BoltzTraP2 26.3.1", "known_error": "In our tests on 28 metals, its plasma frequencies missed the measured ones by 13% in the median and were mostly too high, most of all in the magnets Fe and FeSn, at 1.7 and 2.6 times the measured."}, "notes": ["BoltzTraP2 interpolated the bands from 349 irreducible k-points. The sums over the Fermi surface are at 300 K, without spin–orbit coupling. The plasma frequency is Drude's, unscreened. All electrons are taken to have one mean free path λ, which isn't calculated. Correlations that make electrons heavier are left out.", "The remaining notes are on the crystal's structure and ground state.", "A real form can lie above another if it is made at high pressure or temperature. DFT can also misrank two forms, as r²SCAN puts rutile above anatase, and hcp Co above bcc.", "r²SCAN puts the magnetic metals Cr, Fe and Co too low in energy beside many of their compounds, so one that has been made can seem unstable, most of all where that element is among its competing phases."], "structure": {"cell": {"a": 5.108, "c": 4.245}, "sites": [["Cr", "8h", 0.1659, 0.6659, 0], ["B", "4a", 0, 0, 0.25]], "relaxed_in": "r²SCAN", "starting_structure": "a measured one from the Crystallography Open Database"}, "values": {"plasma_frequency_eV": 4.18, "rms_fermi_velocity_1e5_m_per_s": 3.0, "resistivity_times_mean_free_path_1e-16_ohm_m2": 9.15, "lowest_plasma_frequency_eV": 3.48, "highest_plasma_frequency_eV": 5.31, "resistivity_times_mean_free_path_along_best_axis_1e-16_ohm_m2": 5.56, "resistivity_times_mean_free_path_along_worst_axis_1e-16_ohm_m2": 13.5}, "ground_state": {"method": "r²SCAN", "program": "dft", "energy_above_hull_meV_per_atom": 66, "magnetic_order": "none"}, "notes_on_the_results": {"notes": ["The plasma frequency is 3.48 eV in the ab plane and 5.31 along c, with a root mean square of 4.18.", "The resistivity times λ is 13.5 × 10⁻¹⁶ Ω m² in the ab plane and 5.56 along c, with a harmonic mean of 9.15.", "The remaining notes are on the crystal's structure and ground state.", "Another structure of this formula, one from the Materials Project in space group Fddd, lies 7 meV per atom below the crystal."]}, "run_times": {"this_property": ["r²SCAN single point with band energies, 3 runs (6 atoms, 768 k-points): from 4 s (bands at 126 k-points) to 8 s (bands at 349 k-points) on 4 vCPUs (AMD EPYC), summing to 18 s.", "BoltzTraP2, band interpolation and Boltzmann transport, 2 runs (6 atoms, 6 bands): 6 s (126 irreducible k-points) and 7 s (349 irreducible k-points) on 4 vCPUs (AMD EPYC).", "Together these used 2.1 vCPU-minutes."]}}